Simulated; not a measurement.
{"property": "migration barrier, by several methods", "host": "GaN", "host_structure": "wurtzite", "defect": "interstitial Cu", "charge": 1, "unpaired_electrons": 0, "definition": "The highest point of the lowest path that was found on which the guest can travel without end in at least one direction, counted from the defect's lowest form (a form is a relaxed local minimum), at a fixed charge and spin. As for diffusion in equilibrium, the path needn't pass through that form, though a guest that starts there has to get out of it first. The guest may take a host atom's site while that atom stays beside it (within 3.3 Å for the lowest form, unless the path has a lower one, and about 4.7 Å on the way, or 0.3 Å more in the larger cell). It leaves out the energy to form the defect, and any trapping at others. That path is r²SCAN's, for travel within the (0 0 1) plane. A rough first look in r²SCAN tried the charges +2, +1 and 0, and set aside 0, for which it had no lowest form that held its carriers. This one was taken as the lowest of the rest over part of the gap. It needn't be the stable one at a given Fermi level.", "in_every_method": "The structures are r²SCAN's, in fixed supercells on the host's r²SCAN lattice, and the other methods' values are at those. A method shares the doubts of those that it builds on. There is no zero-point, thermal or spin–orbit term, and the two functionals have no added dispersion term. The values are for supercells with no spin polarisation, and a state with opposite moments on two parts of the defect can be lower. A charged cell has a uniform background, and no correction, which would nearly cancel in a barrier.", "check_against_measurements": "Only the two functionals were set against measurements of anything like this defect. The search can miss a lower form or path, which no later method would mend, and a measured barrier can include trapping or be along a harder direction.", "methods": [{"method": "r²SCAN", "program": "dft", "how": "Plane-wave PAW DFT, on the host's r²SCAN lattice, with the supercell fixed and all atoms free. Forms were relaxed from many starts and joined by climbing-image elastic bands, in r²SCAN at 420 eV, in 96 sites with one mean-value k-point. The search then went on from its low forms and hops in 300 sites with one mean-value k-point. In all it took 83 relaxations and 45 bands in r²SCAN. r²SCAN's barrier is from single points on the deciding structures, at 520 eV with 2×2×2 k-points. Those runs were made earlier, and aren't among the times below.", "known_error": "It missed 10 loosely measured barriers of interstitials, most in nitrides, by 0.43 eV on average (at worst 1.15 too low).", "barrier_eV": 0.69}, {"method": "HSE06", "program": "dft", "how": "r²SCAN's value, plus the change from r²SCAN to HSE06 in self-consistent single points, in 96 sites at 520 eV with one mean-value k-point.", "known_error": "With its own structures it did about as well as r²SCAN on those.", "barrier_eV": 0.75}, {"method": "RPA+ on r²SCAN's orbitals", "program": "dft", "how": "r²SCAN's value, plus the change from r²SCAN to exact exchange with random-phase correlation and a local short-range correction, evaluated once on r²SCAN's orbitals. That is for the whole cell of 96 sites at 500 eV, without the cores' correlation, at the one k-point (½, ½, 0).", "known_error": "It wasn't checked on this sort of defect, and was no nearer than r²SCAN to other guests' measured barriers. Another k-point moved its change by up to 0.24 eV in a test with a small gap, and by 0.03 or less in four others.", "barrier_eV": 0.78, "each_run_with_its_scf": ["30.4 minutes on 32 vCPUs, with 30 GiB", "31.0 minutes on 32 vCPUs, with 30 GiB"]}, {"method": "RPA+ on HSE06's orbitals", "program": "dft", "how": "HSE06's value, plus the change from HSE06 to exact exchange with random-phase correlation and a local short-range correction, evaluated once on HSE06's orbitals. That is for the whole cell of 96 sites at 500 eV, without the cores' correlation, at the one k-point (½, ½, 0).", "known_error": "It wasn't checked on this sort of defect, and was no nearer than r²SCAN to other guests' measured barriers. Other k-points moved its change by up to 0.05 eV in five hops in Si and Ge.", "barrier_eV": 0.8, "each_run_with_its_scf": ["38.4 minutes on 32 vCPUs, with 37 GiB", "40.0 minutes on 32 vCPUs, with 38 GiB"]}, {"method": "CCSD(T) embedded in RPA+", "program": "dft", "how": "The value in RPA+ on HSE06's orbitals, plus the change when coupled cluster with singles, doubles and perturbative triples replaces it for 76 electrons on and around 1 Cu, 1 Ga and 6 N, in the same cell and at the same k-point. It keeps about 8 to 11 virtual natural orbitals for each occupied one, with an MP2 correction for more. The rest of the crystal stays in RPA+.", "known_error": "It wasn't checked on this sort of defect, and was no nearer than r²SCAN to other guests' measured barriers. A larger region or more virtual orbitals moved it by up to 0.03 eV in five simple closed-shell hops.", "barrier_eV": 0.8, "each_run_with_its_scf_and_rpa": ["136.1 minutes on 60 vCPUs, with 57 GiB", "113.5 minutes on 60 vCPUs, with 56 GiB"]}], "warnings_in_those_runs": {"correlation_precision": "With these settings, the correlated method runs partly below double precision."}, "structures": {"about": "r²SCAN's places in the smaller cell, in Å, of the atoms near the change, at the minimum and then at the saddle, where like atoms are paired by nearness. The saddle needn't lie beside the minimum, so the arrows needn't show a single hop, and an atom's periodic image may be nearer to the guest than the place that is shown. A star marks CCSD(T)'s region.", "unit_cell_ang": [[3.183, 0.0, 0.0], [-1.591, 2.757, 0.0], [0.0, 0.0, 5.183]], "supercell_ang": [[0.0, 0.0, -10.367], [9.549, -5.513, 0.0], [-9.549, -5.513, 0.0]], "atoms": ["Cu* 0.00 0.00 0.00 → 0.84 0.03 -0.44", "Ga* 1.66 -0.96 -1.44 → 1.67 -1.08 -2.10", "N* 3.22 -1.86 -2.02 → 3.30 -1.92 -2.10", "N* 1.64 -0.95 0.61 → 1.58 -0.91 0.98", "N* 0.00 -1.85 -2.01 → -0.06 -1.90 -2.10", "N* 1.60 0.92 -2.01 → 1.56 0.96 -2.06", "N* 0.00 1.89 0.61 → 0.01 1.84 0.61", "N* -1.64 -0.95 0.61 → -1.58 -0.92 0.60", "Ga 1.69 0.98 1.32 → 1.67 1.01 1.47", "Ga 0.00 1.92 -1.44 → -0.09 1.95 -1.41", "Ga 0.00 -1.96 1.32 → -0.02 -1.88 1.34", "Ga -1.70 0.98 1.32 → -1.60 0.92 1.25", "N 1.59 -0.92 -4.58 → 1.60 -0.95 -4.49", "Ga -1.66 -0.96 -1.44 → -1.60 -0.92 -1.36", "Ga 3.20 -1.85 -3.97 → 3.29 -1.91 -4.08", "N -1.60 0.92 -2.01 → -1.62 0.93 -2.00", "Ga 0.00 -1.84 -3.97 → -0.09 -1.90 -4.06", "Ga 1.60 0.92 -3.97 → 1.57 0.98 -4.04", "Ga 3.19 1.84 -1.36 → 3.17 1.83 -1.34", "Ga 3.19 -3.69 -1.36 → 3.19 -3.71 -1.35", "Ga 4.79 -0.92 -1.35 → 4.79 -0.92 -1.35", "N 3.21 1.86 0.59 → 3.19 1.85 0.63", "Ga 0.00 -3.68 -1.36 → -0.01 -3.69 -1.35", "Ga 3.22 -1.86 1.25 → 3.19 -1.84 1.27"]}, "run_times": ["r²SCAN single point, in the DFT code, 2 runs (97 atoms): 14 s each on 16 vCPUs (AMD EPYC).", "HSE06 single point, in the DFT code, 2 runs (97 atoms): 62 to 65 s each on 16 vCPUs (AMD EPYC).", "RPA+ single point on r²SCAN's orbitals, in the DFT code, 2 runs (97 atoms): 1,826 to 1,862 s each on 32 vCPUs (AMD EPYC).", "RPA+ single point on HSE06's orbitals, in the DFT code, 2 runs (97 atoms): 2,306 to 2,404 s each on 32 vCPUs (AMD EPYC).", "CCSD(T) within RPA+ single point on HSE06's orbitals, in the DFT code, with no result, 2 runs (97 atoms): 3,651 to 3,722 s each on 32 vCPUs (AMD EPYC).", "CCSD(T) within RPA+ single point on HSE06's orbitals, in the DFT code, 2 runs (97 atoms): 6,808 to 8,168 s each on 60 vCPUs (Intel Xeon)."]}